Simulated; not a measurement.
{"formula": "La2TeI2", "space_group": "R-3m", "property": "Bader charges", "method": {"name": "r²SCAN+rVV10, with Bader's analysis of the density", "program": "our DFT code", "known_error": "In our tests on over 100 crystals, our DFT code's and VASP's mean charges of an element differed by 0.01 e in the median, and by about 0.3 e at most, in perchlorates, where our DFT code's match a calculation with all the electrons."}, "notes": ["A Bader charge is not an oxidation state: in a salt it's usually smaller, and in an alloy it also counts how the atoms share the space.", "Our own script averages the atoms' charges, and gives any maximum of the density on a bond between two like atoms of a non-metal or metalloid to those atoms.", "Electrons between the atoms, as in an electride, count as an atom's unless the density has a maximum there.", "The values leave out spin–orbit coupling."], "structure": {"cell": {"a": 4.517, "c": 32.745}, "sites": [["La", "6c", 0, 0, 0.3876], ["Te", "3a", 0, 0, 0], ["I", "6c", 0, 0, 0.2172]], "relaxed_in": "r²SCAN+rVV10", "starting_structure": "a calculated one from the Materials Project"}, "values": {"mean_charges_e": {"La": 1.53, "Te": -1.61, "I": -0.72}, "mean_basin_volumes_Å3": {"La": 24.9, "Te": 41.6, "I": 50.4}}, "ground_state": {"method": "r²SCAN+rVV10", "program": "our DFT code", "energy_above_hull_meV_per_atom": 0, "magnetic_order": "none"}, "run_times": {"this_property": ["Our DFT code, r²SCAN+rVV10 single point with Bader charges (5 atoms, 578 k-points): 35 s on 4 vCPUs (AMD EPYC)."]}}